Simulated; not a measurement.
{"formula": "LaIn2Sb2", "space_group": "Cmcm", "property": "relaxed structure and formation energy", "method": {"name": "r²SCAN+rVV10", "program": "dft"}, "notes": ["The values with spin–orbit coupling rest on a further run, with no atom moved. All the others leave it out.", "The hull is built from a list of measured and predicted phases of these elements, in the same method. Most of those were relaxed by a learned potential and then loosely by DFT, which in a few left the potential's cell as it was.", "The states at the Fermi level are averaged over about 0.1 eV.", "A label such as In1 counts that element's sites, in the structure's order.", "The formation energy is relative to double hcp La, fcc In and rhombohedral Sb.", "Our list of phases has no other structure of this formula, so none was compared."], "structure": {"cell": {"a": 4.341, "b": 30.254, "c": 4.425}, "sites": [["La", "4c", 0, 0.1651, 0.25], ["In", "4c", 0, 0.5411, 0.25], ["In", "4c", 0, 0.9438, 0.25], ["Sb", "4c", 0, 0.3705, 0.25], ["Sb", "4c", 0, 0.7503, 0.25]], "relaxed_in": "r²SCAN+rVV10", "before_relaxation": {"source": "a calculated one from the Alexandria database", "space_group": "Cmcm", "cell": {"a": 4.484, "b": 29.591, "c": 4.455}, "sites": [["La", "4c", 0, 0.1643, 0.25], ["In", "4c", 0, 0.5469, 0.25], ["In", "4c", 0, 0.9477, 0.25], ["Sb", "4c", 0, 0.3679, 0.25], ["Sb", "4c", 0, 0.7498, 0.25]]}}, "values": {"formation_energy_eV_per_atom": -0.616, "energy_above_hull_meV_per_atom": 72, "cohesive_energy_eV_per_atom": 3.64, "band_gap_eV": 0.0, "states_at_fermi_level_per_eV_per_atom": 0.28, "unenhanced_sommerfeld_coefficient_mJ_per_K2_per_mol_of_atoms": 0.66, "density_g_per_cm3": 6.99, "volume_Å3_per_atom": 29.06, "magnetic_order": "none", "formation_energy_with_spin_orbit_eV_per_atom": -0.619, "band_gap_with_spin_orbit_eV": 0.0, "states_at_fermi_level_with_spin_orbit_per_eV_per_atom": 0.29, "dimensions_of_bonding": 3, "is_polar": false, "nearest_neighbours_Å": {"In–Sb": 3.1, "Sb–Sb": 3.1, "In–In": 3.13, "La–Sb": 3.28}, "neighbours": {"La": "8 Sb (4 at 3.28, 2 at 3.37 and 2 at 3.38 Å) and 2 In at 3.97 Å", "In1": "8 In (4 at 3.13, 2 at 3.33 and 2 at 3.66 Å) and 2 Sb at 3.47 Å", "In2": "2 Sb at 3.10 Å, 6 In (4 at 3.13 and 2 at 3.66 Å) and 2 La at 3.97 Å", "Sb1": "4 In (2 at 3.10 and 2 at 3.47 Å) and 4 La at 3.28 Å", "Sb2": "4 Sb at 3.10 Å and 4 La (2 at 3.37 and 2 at 3.38 Å)"}, "lowest_mixture_of_other_formulas": [{"formula": "InSb", "space_group": "F-43m", "share_of_atoms": 0.4, "formation_energy_eV_per_atom": -0.201, "structure_is_from": "the Materials Project"}, {"formula": "LaSb", "space_group": "Fm-3m", "share_of_atoms": 0.4, "formation_energy_eV_per_atom": -1.52, "structure_is_from": "the Materials Project"}, {"formula": "In", "share_of_atoms": 0.2}], "energy_above_that_mixture_meV_per_atom": 72}, "notes_on_the_results": {"notes": ["DFT reaches this structure both by itself and after a learned potential has taken the relaxation's first steps. No distortion of lower symmetry was looked for, except any that an order of spins or orbitals brings, so the crystal may be unstable against one.", "No moments survive from a start with parallel spins.", "Its electrons could fill whole bands, but these overlap the next by at least 1.92 eV."], "on_the_method": {"known_error": "On compounds with a large volume per atom in our tests, it missed measured formation enthalpies by 0.06 eV per atom and volumes by 1.7% on average. Its competing phases and elements may have used any of our builds. Put on one zero, their energies agreed within 0.13 meV per atom in nine of ten, but about one magnetic run in fifty ended in another state."}}, "run_times": {"relaxation_and_ground_state": ["The learned potential PET-MAD, first guess at the structure, which DFT may not use (10 atoms): 13 s on 4 vCPUs (AMD EPYC).", "r²SCAN+rVV10 single point, 3 runs (10 atoms): from 14 s (120 k-points, light settings) to 19 s (30 k-points, spin-polarised) on 4 vCPUs (AMD EPYC), summing to 48 s.", "r²SCAN+rVV10 single point (10 atoms, 120 k-points, spin-polarised, light settings): 8 s on 16 vCPUs (AMD EPYC).", "r²SCAN+rVV10 relaxation, 5 runs (10 atoms): from 11 s (60 k-points, 6 steps) to 28 s (495 k-points, 5 steps) on 16 vCPUs (AMD EPYC), summing to 89 s.", "r²SCAN+rVV10 single point with band energies (10 atoms, 243 k-points, bands at 166 k-points): 11 s on 16 vCPUs (AMD EPYC).", "r²SCAN+rVV10 single point with density of states (10 atoms, 100 k-points, 800-point k-mesh for the density of states): 16 s on 16 vCPUs (AMD EPYC).", "r²SCAN+rVV10+SOC single point with density of states (10 atoms, 100 k-points, 800-point k-mesh for the density of states): 40 s on 16 vCPUs (AMD EPYC).", "Together these used 48 vCPU-minutes."]}}